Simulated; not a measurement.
{"formula": "PtSe2", "space_group": "P-3m1", "property": "the gap in a hybrid whose share of exact exchange follows the crystal's screening", "method": {"name": "a dielectric-dependent hybrid, starting from the crystal as relaxed in r²SCAN", "program": "dft", "run_in": "DD-r²SCANH with spin–orbit coupling", "in_general": "DD-r²SCANH is r²SCAN with a share 1/ε∞ of exact exchange at every range. Elements beyond Ni bring spin–orbit coupling, except beside some lanthanides. Zero-point motion, narrowing wide gaps by up to 1 eV, is omitted. Allowing for both, over 39 solids (Riemelmoser et al., 2026, Nat. Commun. 17, 8323) its mean error was 0.1 eV for gaps under 4.5 eV and 0.4 above. HSE06 rivals it only below 2 eV. The DFT code gives the permittivity and the levels, and our own scripts find the band edges among them.", "caveats": ["This hybrid has no fitted number, but its authors chose r²SCAN as its base by agreement with measured band gaps, and this crystal may have been among those compared."]}, "notes": ["The DFT code calculated the crystal as relaxed in r²SCAN, with no atom moved, in the dielectric-dependent hybrid DD-r²SCANH, which here is r²SCAN with 6.6% exact exchange at every range."], "caution": "Some of these results are doubtful; see the notes after them.", "structure": {"cell": {"a": 3.717, "c": 5.831}, "sites": [["Pt", "1a", 0, 0, 0], ["Se", "2d", "1/3", "2/3", 0.2249]], "relaxed_in": "r²SCAN", "starting_structure": "a measured one from the Crystallography Open Database"}, "values": {"band_gap_by_DD-r²SCANH_in_eV": 0.8, "excess_of_the_least_direct_gap_over_the_band_gap_by_DD-r²SCANH_in_eV": 0.32, "electronic_permittivity_by_r²SCAN": 15.05}, "notes_on_the_results": {"notes": ["That share is the inverse of the electronic permittivity, which by perturbation theory in r²SCAN is 15.1, the mean of the principal values 8.9, 18.1 and 18.1. One share is a rough description of screening that differs so much by direction.", "Band gap in DD-r²SCANH, with spin–orbit coupling: 0.80 eV, indirect, from a point near k = (0.01, 0.11, 0.05) to a point near k = (0, 0.27, 0.32). The least direct gap is 1.12 eV, at a point near k = (0, 0.25, 0.27). Without the coupling the band gap is the same. Here k is in the reciprocal axes of the conventional cell."]}, "run_times": {"this_calculation": ["r²SCAN DFPT permittivity and Born charges with their ground state (3 atoms, 450 k-points, 2,112-point k-mesh for the field's response in a reduced basis): 84 s on 16 vCPUs (AMD EPYC).", "r²SCAN-based global hybrid single point, 2 runs (3 atoms, 243 k-points): 7 to 28 s each on 16 vCPUs.", "r²SCAN-based global hybrid single point with band energies (3 atoms, 243 k-points, bands at 4 k-points): 31 s on 16 vCPUs (AMD EPYC).", "r²SCAN+SOC single point with band energies (3 atoms, 240 k-points, with a search for the band edges over many further k-points): 41 s on 4 vCPUs (AMD EPYC).", "r²SCAN-based global hybrid+SOC single point (3 atoms, 243 k-points): 29 s on 16 vCPUs (AMD EPYC).", "r²SCAN-based global hybrid+SOC single point with band energies (3 atoms, 243 k-points, bands at 4 k-points): 74 s on 16 vCPUs (AMD EPYC).", "Together these used 70 vCPU-minutes."]}}